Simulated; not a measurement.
{"formula": "Sr7Ge3N2", "space_group": "Cmmm", "property": "electric field gradients and quadrupole couplings", "method": {"name": "r²SCAN", "program": "dft", "known_error": "In our tests on 74 crystals, 83 quadrupole couplings of various elements lay typically 10% from the measured ones, and within 25% four times in five, though small ones can be far off."}, "notes": ["The gradients are for atoms at rest. Vzz is the tensor's principal value of largest size. A coupling is the size of eQVzz/h, for the isotope's tabulated quadrupole moment Q (Stone, IAEA, INDC(NDS)-0833, 2021). A site's number counts its element's sites in the structure's order."], "values": {"sites": {"Sr1": {"Vzz_1e21_V_per_m2": -14.6, "asymmetry": 0.07, "isotope": "87Sr", "quadrupole_coupling_size_MHz": 108, "highest_NQR_line_MHz": 18.0}, "Sr2": {"Vzz_1e21_V_per_m2": -10.4, "asymmetry": 0.64, "isotope": "87Sr", "quadrupole_coupling_size_MHz": 76.4, "highest_NQR_line_MHz": 12.3}, "Sr3": {"Vzz_1e21_V_per_m2": -21.4, "asymmetry": 0.03, "isotope": "87Sr", "quadrupole_coupling_size_MHz": 157, "highest_NQR_line_MHz": 26.2}, "Sr4": {"Vzz_1e21_V_per_m2": -19.6, "asymmetry": 0.06, "isotope": "87Sr", "quadrupole_coupling_size_MHz": 145, "highest_NQR_line_MHz": 24.1}, "Ge1": {"Vzz_1e21_V_per_m2": -1.25, "asymmetry": 0.3, "isotope": "73Ge", "quadrupole_coupling_size_MHz": 5.94, "highest_NQR_line_MHz": 0.983}, "Ge2": {"Vzz_1e21_V_per_m2": -17.2, "asymmetry": 0.68, "isotope": "73Ge", "quadrupole_coupling_size_MHz": 81.4, "highest_NQR_line_MHz": 13.1}, "N": {"Vzz_1e21_V_per_m2": 0.67, "asymmetry": 0.54, "Vzz_axis": "along c (towards a neighbouring Sr)", "isotope": "14N", "quadrupole_coupling_size_MHz": 0.331, "highest_NQR_line_MHz": 0.293}}}, "structure": {"cell": {"a": 5.048, "b": 25.044, "c": 5.153}, "sites": [["Sr", "2a", 0, 0, 0], ["Sr", "4i", 0, 0.202, 0], ["Sr", "4i", 0, 0.4028, 0], ["Sr", "4j", 0, 0.097, 0.5], ["Ge", "2c", 0.5, 0, 0.5], ["Ge", "4j", 0, 0.2849, 0.5], ["N", "4i", 0, 0.1055, 0]], "relaxed_in": "r²SCAN", "starting_structure": "a guess, made by putting other elements into a known structure and scaling its cell"}, "ground_state": {"method": "r²SCAN", "program": "dft", "energy_above_hull_meV_per_atom": 55, "magnetic_order": "none"}, "notes_on_the_results": {"notes": ["By Löwdin's projections, N's p orbital along the axis of Vzz holds 1.40 electrons, and the two across it 1.42 each on average. These counts move charge from anions to cations, so they compare only between sites with like neighbours, and to about 0.03 electron. In our tests an imbalance of under 0.2 electron followed the gradient poorly.", "At Sr1, Sr2, Sr3, Sr4, Ge1 and Ge2, a coarser mesh of k-points may change the gradient by up to a quarter, or by 0.04 × 10²¹ V/m² where it is small."]}, "run_times": {"this_property": ["r²SCAN single point with electric field gradients, 2 runs (12 atoms): 12 s (320 k-points) and 18 s (640 k-points) on 16 vCPUs (AMD EPYC).", "r²SCAN single point (12 atoms, 320 k-points): 13 s on 16 vCPUs (AMD EPYC).", "Together these used 11 vCPU-minutes."]}}